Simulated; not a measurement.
{"formula": "Mg4RhCu3", "space_group": "P4/mmm", "property": "orbital make-up of the electronic states", "method": {"name": "r²SCAN, with Löwdin's projections of the states", "program": "our DFT code", "known_error": "In our tests on 61 crystals, our DFT code and VASP agreed within 0.05 eV on a centre and 1 point on a share nine times in ten, but another choice of orbitals often changes a share by 10 to 60% of itself, and typically moves a centre by 0.1 eV, or by 0.3 for an early metal's d and 0.7 for a metal's p."}, "notes": ["Our DFT code projects the states on free atoms' orbitals, made orthogonal by Löwdin's method, and our own script averages over energy, so counts and shares are approximate.", "A shell's centre is the mean energy of the middle 80% of its filled states, over all its element's atoms, and its marks are the means around their 10% and 90% points. Its count includes its share of the bonds, so a formally empty shell has one too.", "Energies are from the Fermi level, and states are counted down to −12 eV. A shell may have gaps between its marks, so its centre is a mean and needn't be a level. Weight in a distant band can pull a mark far out, and the centre too.", "Densities of states are of both spins, and are converged to about 5%, except beside narrow peaks and in dips. Those at the Fermi level are averaged over about 0.1 eV, so beside a steep edge they take in its tail."], "caution": "Some of these results are doubtful; see the notes after them.", "values": {"filled_shells": {"Rh 4d": {"electrons_per_atom": 9.0, "centre_eV": -2.17, "lower_mark_eV": -3.7, "upper_mark_eV": -1.1}, "Cu 3d": {"electrons_per_atom": 9.9, "centre_eV": -3.18, "lower_mark_eV": -3.8, "upper_mark_eV": -2.5}}, "states_at_the_fermi_level_per_eV_per_atom": 0.42, "mean_states_per_eV_per_atom_in_ranges_from_the_fermi_level": {"−1.5 to 0 eV": 0.37, "−0.3 to 0 eV": 0.41, "0 to 0.3 eV": 0.35, "0 to 1.5 eV": 0.3}, "shares_at_the_fermi_level_percent": {"Rh 4d": 21, "Cu 3d": 7, "the rest": 72}, "states_at_the_fermi_level_per_eV_per_atom_of_its_element": {"Rh 4d": 0.7, "Cu 3d": 0.082}}, "structure": {"cell": {"a": 4.4, "c": 6.21}, "sites": [["Mg", "4i", 0, 0.5, 0.2473], ["Rh", "1a", 0, 0, 0], ["Cu", "1b", 0, 0, 0.5], ["Cu", "1c", 0.5, 0.5, 0], ["Cu", "1d", 0.5, 0.5, 0.5]], "relaxed_in": "r²SCAN", "starting_structure": "a calculated one from the Alexandria database"}, "ground_state": {"method": "r²SCAN", "program": "our DFT code", "energy_above_hull_meV_per_atom": 59, "magnetic_order": "none"}, "notes_on_the_results": {"notes": ["Within 1.5 eV of the Fermi level the density of states, per eV and atom and averaged over about 0.1 eV, is highest (0.63) at the lower end of that range. Within 1.5 eV of the Fermi level it is lowest (0.24) at +1.25 eV.", "The rest of the states lies in shells that aren't named, such as most elements' outer s, or in no orbital, as between the atoms. At the Fermi level it is so large that the named shells are a poor description. Most metals' empty p shells aren't projected on, so their neighbours' counts and shares take in part of that weight."]}, "run_times": {"this_property": ["Our DFT code, r²SCAN single point with density of states (8 atoms, 384 k-points, 2,475-point k-mesh for the density of states): 11 s on 16 vCPUs (AMD EPYC)."]}}